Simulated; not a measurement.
{"formula": "Sr5SeS4", "space_group": "C2/m", "property": "point defect", "of": {"defect": "Se on S's site", "site": ["S", "4i", 0.4008, 0, 0.0996]}, "method": {"name": "HSE06 supercell at one k-point, with the atoms held where r²SCAN+rVV10 left them after a search in PBEsol, and corrected for its size", "program": "VASP 6.6.1, with our DFT code for the band gap and the permittivities, and pydefect 0.10.1 for the correction", "known_error": "This sort of defect wasn't checked systematically, but donors' levels deeper than 0.1 eV were 0.3 eV from measured ones on average, and anion vacancies' 0.5 eV; it binds localised holes less deeply than our study in r²SCAN, by up to 2 eV in the widest gaps."}, "notes": ["An electron that might trap itself beside it wasn't sought. Only the nearest neighbours are listed, so longer bonds may be left out.", "The remaining notes are on the crystal's structure and ground state.", "The gap in r²SCAN+rVV10 is typically 20 to 30% too narrow, by our tests."], "caution": "Some of these results are doubtful; see the notes after them.", "values": {"host_band_gap_eV": 3.29, "stable_charges": [0], "transition_levels": []}, "structure": {"cell": {"a": 14.216, "b": 4.285, "c": 10.502, "beta": 119.5}, "sites": [["Sr", "2a", 0, 0, 0], ["Sr", "4i", 0.2019, 0, 0.8045], ["Sr", "4i", 0.3969, 0, 0.6034], ["Se", "2c", 0, 0, 0.5], ["S", "4i", 0.2007, 0, 0.2981], ["S", "4i", 0.4008, 0, 0.0996]], "relaxed_in": "r²SCAN+rVV10", "starting_structure": "a calculated one from the Alexandria database"}, "ground_state": {"method": "r²SCAN+rVV10", "program": "our DFT code", "energy_above_hull_meV_per_atom": 5, "magnetic_order": "none"}, "notes_on_the_results": {"notes": ["Charges from +2 to −2 were calculated, in a supercell of 50 atoms whose images lie 10.5 Å apart. There, at one mean-value k-point, away from Γ, VASP relaxed 18 defect structures with PBEsol, and then, with r²SCAN+rVV10, the best at each charge that the defect held. A relaxation stops, often at its first step in the second functional, once it is predicted to gain under 4 meV more in the first or 8 meV in the second, and that gain is counted. One that runs out of steps may have up to 50 meV left. The size correction (after Kumagai and Oba) uses a static permittivity of 10.3. Of two sites it is on the one that is lowest at a charge of 0, by 0.00 eV in PBEsol. Its other charges were started only there, and on another site its levels may differ.", "VASP then ran HSE06 on two of the defect's structures and on the perfect cell, with the atoms held. Those are the states that were stable in r²SCAN or might become so, and the hybrid hasn't tested any other charge. The valence-band top is the perfect cell's highest level, moved by r²SCAN's step from its k-point to the true top, and the gap of 3.3 eV is HSE06's by our DFT code.", "The defect is neutral at every Fermi level, with no level found in the gap. No positive state was found to be stable in the gap. No negative state was found to be stable in the gap.", "Counting from the valence-band top, the study from r²SCAN+rVV10's energies, in the same gap, has (+1/0) at 0.05 eV. That study's energy at a charge of +1 isn't plain r²SCAN's, whose self-interaction tends to spread a carrier. The trapped hole's energy is taken from its orbital, as calculated in the same structure without that carrier.", "At a charge of 0, it has 6 Sr at 3.05 to 3.08 Å, where S had 6 Sr at 3.00 to 3.03 Å.", "In HSE06 some of the charge is in a band at a charge of +1, so that state is left out.", "HSE06 often makes so wide a gap too narrow, by a few tenths of an eV or, in the widest, by over 2 eV, so levels may lie further from one edge or both than is given, and one just inside the true gap may be missed."]}, "run_times": {"this_property": ["Our DFT code, r²SCAN single point, 2 runs (10 atoms): 6 s (36 k-points) and 16 s (144 k-points) on 4 vCPUs (AMD EPYC).", "Our DFT code, r²SCAN single point with band energies (10 atoms, 36 k-points, bands at 86 k-points): 8 s on 16 vCPUs (AMD EPYC).", "Our DFT code, r²SCAN single point with band energies (10 atoms, 36 k-points, bands at 33 k-points): 13 s on 4 vCPUs (AMD EPYC).", "Our DFT code, HSE06 single point with band energies (10 atoms, 36 k-points, bands at 1 k-point): 43 s on 16 vCPUs (Intel Xeon).", "Our DFT code, r²SCAN single point with band energies (10 atoms, 81 k-points, bands at 4 k-points): 12 s on 4 vCPUs (Intel Xeon).", "Our DFT code, r²SCAN DFPT Γ-point phonons, permittivity and Born charges with their ground state (10 atoms, 36 k-points, further k-points of its own for the field's response): 22 s on 16 vCPUs (Intel Xeon).", "pydefect, finite-size charge corrections, 23 runs: 1 to 4 s each on 4 vCPUs (AMD EPYC), summing to 55 s.", "Its runs, timed or not, include those on the perfect crystal, and the semilocal search for the defect's structures."]}}